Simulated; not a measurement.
{"formula": "V5MoRu4", "space_group": "P4/mmm", "property": "electric field gradients and quadrupole couplings", "method": {"name": "r²SCAN", "program": "dft", "known_error": "In our tests on 74 crystals, none a known magnet or with a U, 83 quadrupole couplings lay typically 10% from the measured ones, but small ones can be far off, and in four salts with nearly degenerate d orbitals Fe's Mössbauer splittings were mostly 1.6 to 3 times too large."}, "notes": ["The gradients are for atoms at rest. Vzz is the tensor's principal value of largest size. A coupling is the size of eQVzz/h, for the isotope's tabulated quadrupole moment Q (Stone, IAEA, INDC(NDS)-0833, 2021). A site's number counts its element's sites in the structure's order.", "The gradients are those of the magnetic state, whose order, uneven filling of the orbitals or slight distortion can give a site a gradient or an asymmetry that the structure's symmetry forbids. Where it makes a site's atoms differ, the largest is given. An NQR line leaves out the hyperfine field of that order, which would split it.", "The remaining notes are on the crystal's structure and ground state.", "r²SCAN can give a metal moments that are too large, or that the real one lacks, and can choose the wrong order."], "caution": "Some of these results are doubtful; see the notes after them.", "structure": {"cell": {"a": 3.005, "c": 15.045}, "sites": [["V", "1a", 0, 0, 0], ["V", "2g", 0, 0, 0.1992], ["V", "2g", 0, 0, 0.4004], ["Mo", "1d", 0.5, 0.5, 0.5], ["Ru", "2h", 0.5, 0.5, 0.0986], ["Ru", "2h", 0.5, 0.5, 0.298]], "relaxed_in": "r²SCAN", "starting_structure": "a calculated one from the Alexandria database"}, "values": {"sites": {"V1": {"Vzz_1e21_V_per_m2": 0.14, "asymmetry": 0.0, "Vzz_axis": "along c", "isotope": "51V", "quadrupole_coupling_size_MHz": 0.179, "highest_NQR_line_MHz": 0.038}, "V2": {"Vzz_1e21_V_per_m2": -0.01}, "V3": {"Vzz_1e21_V_per_m2": -0.06, "asymmetry": 0.0, "Vzz_axis": "along c", "isotope": "51V", "quadrupole_coupling_size_MHz": 0.081, "highest_NQR_line_MHz": 0.017}, "Mo": {"Vzz_1e21_V_per_m2": 6.54, "asymmetry": 0.0, "isotope": "95Mo", "quadrupole_coupling_size_MHz": 3.48, "highest_NQR_line_MHz": 1.04}, "Ru1": {"Vzz_1e21_V_per_m2": -1.15, "asymmetry": 0.0, "isotope": "101Ru", "quadrupole_coupling_size_MHz": 12.8, "highest_NQR_line_MHz": 3.85}, "Ru2": {"Vzz_1e21_V_per_m2": -2.24, "asymmetry": 0.0, "isotope": "101Ru", "quadrupole_coupling_size_MHz": 24.9, "highest_NQR_line_MHz": 7.48}}}, "ground_state": {"method": "r²SCAN", "program": "dft", "energy_above_hull_meV_per_atom": 22, "magnetic_order": "ferromagnetic"}, "notes_on_the_results": {"notes": ["At V3, a coarser mesh of k-points changes the gradient by 19%.", "By Löwdin's projections, V1's d orbitals hold 3.80 electrons, and dxy + dx²−y² − (dxz + dyz)/2 − dz² is +0.01, with z along the axis of Vzz; V2's d orbitals hold 3.80 electrons, and dxy + dx²−y² − (dxz + dyz)/2 − dz² is −0.01, with z along the axis of Vzz; V3's d orbitals hold 3.85 electrons, and dxy + dx²−y² − (dxz + dyz)/2 − dz² is 0.00, with z along the axis of Vzz. These counts move charge from anions to cations, so they compare only between sites with like neighbours, and to about 0.03 electron. A positive imbalance makes Vzz more positive, but uneven p orbitals, which aren't counted, often outweigh it.", "At Mo, Ru1 and Ru2, a coarser mesh of k-points may change the gradient by up to a quarter, or by 0.04 × 10²¹ V/m² where it is small.", "At V2 the asymmetry comes out as 0.00, with Vzz along c, and 51V's coupling and highest NQR line as 0.012 and 0.003 MHz. Only Vzz is given as a value, and it shows only that the gradient is near zero, since in a metal so small a one may be mostly the k-mesh's noise."]}, "run_times": {"this_property": ["r²SCAN single point with electric field gradients, 2 runs (10 atoms, spin-polarised): 45 s (1,350 k-points) and 66 s (2,888 k-points) on 16 vCPUs (AMD EPYC).", "r²SCAN single point (10 atoms, 676 k-points, spin-polarised): 28 s on 16 vCPUs (AMD EPYC).", "Together these used 37 vCPU-minutes."]}}